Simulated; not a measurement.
{"formula": "PmAg2PuO6", "space_group": "R-3", "property": "refractive index and optical absorption", "method": {"name": "r²SCAN by independent particles, moved to HSE06's gap, without excitons, local fields, phonons or spin–orbit coupling", "program": "our DFT code", "known_error": "We have no test on magnets or with 4f electrons held in the core, and in our tests on 54 other crystals with direct gaps over 1.2 eV, it missed the refractive index measured below the gap by 3% on average."}, "notes": ["Spin–orbit coupling, which is left out, splits a partly filled f shell, and may change the gap and this spectrum markedly.", "The onsets share the error of HSE06's gap. We have no test on such magnets, and in our tests on four magnetic dioxides of actinides HSE06 missed the measured gap by 0.3 eV on average.", "The remaining notes are on the crystal's structure and ground state.", "Pm is calculated as trivalent, with its 4f electrons held in the core, so their moment and levels are left out. Its PAW file is pslibrary's, regenerated with an added f projector that was set by agreement with VASP.", "A partly filled 5f shell has several states in r²SCAN, and a calculation can end in one that is up to 0.1 eV per atom above the lowest, with another gap and another ranking of the magnetic orders.", "r²SCAN puts the filled 5f levels of plutonium too high and the empty ones too low, so the real gap may be much wider than r²SCAN's, as it was by 1.5 to 2 eV in our tests of three dioxides.", "r²SCAN can choose the wrong magnetic order, or give one to a crystal that really has none."], "caution": "Some of these results are doubtful; see the notes after them.", "values": {"refractive_index_at_long_wavelengths": 2.49, "electronic_permittivity": 6.18, "refractive_index_at_589_nm": 2.87, "refractive_index_at_589_nm_by_polarisation": {"across c": 2.9, "along c": 2.79}, "birefringence_at_long_wavelengths": 0.073, "birefringence_at_589_nm": 0.114, "abbe_number": null, "onset_of_direct_absorption_at_1_per_μm_eV": 2.39, "onset_above_band_gap_eV": 0.02, "onset_of_direct_absorption_at_10_per_μm_eV": 2.48, "direct_absorption_at_589_nm_per_μm": 0, "efficiency_of_an_ideal_solar_cell_0.5_μm_thick_by_direct_absorption_percent": 14.5}, "structure": {"cell": {"a": 5.814, "c": 14.773}, "sites": [["Ag", "6c", 0, 0, 0.2571], ["Pm", "3a", 0, 0, 0], ["Pu", "3b", 0, 0, 0.5], ["O", "18f", 0.0328, 0.4068, 0.2456]], "relaxed_in": "r²SCAN", "starting_structure": "a calculated one from the Alexandria database"}, "ground_state": {"method": "r²SCAN", "program": "our DFT code", "energy_above_hull_meV_per_atom": 101, "magnetic_order_without_4f_moments": "antiferromagnetic"}, "notes_on_the_results": {"notes": ["Every transition is moved up by 0.96 eV, which makes the least direct gap 2.38 eV, as in HSE06. That is also its band gap, to within 0.02 eV.", "The transition across r²SCAN's least direct gap is forbidden or nearly so: its Kane energy 2|p|²/m is under 0.01 eV. No transition at that point up to 3.0 eV higher has a mean Kane energy of 1 eV. But absorption is strong just above that gap, so the transition across the least direct gap doesn't describe the edge.", "The polarisations' onsets lie close together: their spread, from where one reaches 1 per μm to where all do, is 0.03 eV.", "Up to 9 eV, the mean ε₂, smoothed by 0.1 eV, has 5 peaks, of which the lowest in energy and the most prominent are 6.9 at 2.8 eV, 5.1 at 3.6 eV, 4.3 at 4.4 eV and 5.6 at 7.5 eV.", "The mean index rises by 0.7058 from 656 to 486 nm, for an Abbe number of 2.7, which doesn't count, since the crystal absorbs at or near those wavelengths.", "Sunlight (AM1.5G) offers 7.9 mA/cm² above the band gap of 2.37 eV, of which a film 500 nm thick on a mirror, with no reflection at its front, absorbs 7.6. With only the radiative loss of a perfect absorber with that gap, a film's efficiency would be 14.5%.", "In a magnet one shift for all transitions is crude, and those within an ion's own shell, which colour many such crystals, are missing. With Pu, spin–orbit coupling could lower the edge by anything from almost nothing to about 1.2 eV, and no value from this spectrum is corrected for that. If p, d or f levels of Pu form a band edge, spin–orbit coupling mixes them, which can brighten a weak or forbidden transition, though not one that parity forbids. The 4f electrons of Pm are held in the core, so every transition from or to them is missing, and the real crystal can absorb light below these onsets. r²SCAN misplaces the f levels of Pu, so the transitions from or to them are unreliable.", "The order of its spins splits polarisations that the given structure makes alike, so the spread of the onsets is unsure, and the birefringence may owe something to that order.", "The remaining notes are on the crystal's structure and ground state.", "The ground state's moments on plutonium are the spins alone, without the orbital moments that spin–orbit coupling brings. The real moments on plutonium, and their order, may be quite different, or they may vanish.", "A further run with spin–orbit coupling ended with markedly other moments than the ground state's, which may or may not be the coupling's doing."]}, "run_times": {"this_property": ["Our DFT code, HSE06 single point with band energies (20 atoms, 24 k-points, bands at 8 k-points, spin-polarised): 8.7 min on 16 vCPUs (Intel Xeon).", "Our DFT code, PBEsol+U single point, 2 runs (20 atoms, 12 k-points, spin-polarised): 22 to 24 s each on 4 vCPUs (Intel Xeon).", "Our DFT code, PBEsol+U search for the lowest filling of the orbitals (20 atoms, 12 k-points, spin-polarised, light settings): 79 s on 4 vCPUs (Intel Xeon).", "Our DFT code, HSE06 single point (20 atoms, 24 k-points, spin-polarised): 7.5 min on 16 vCPUs (Intel Xeon).", "Our DFT code, r²SCAN single point with independent-particle optics, 2 runs (20 atoms, 200 k-points, spin-polarised): 2.7 min (1 k-point for the optics, 61 empty bands) and 33 min (96 empty bands, k·p interpolation between the k-points) on 16 vCPUs (Intel Xeon).", "Together these used 14 vCPU-hours."]}}